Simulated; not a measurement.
{"formula": "FeNpI6", "space_group": "P-31m", "property": "magnetic ground state among collinear orders", "method": {"name": "r²SCAN+U+rVV10 (U = 2.5 eV on Fe)", "program": "dft", "known_error": "On oxides and halides with a U in our tests, it told rightly whether a magnet has a net moment or is an antiferromagnet in 158 of 184, missed measured ordered moments by 0.3 μB on average, and gave an order to 10 of 11 that really have none."}, "notes": ["The moments are spins alone, and a site's is that within a sphere whose radius is about 0.4 of its atom's shortest bond.", "A partly filled 5f shell has several states in r²SCAN, and a calculation can end in one that is up to 0.1 eV per atom above the lowest, with another gap and another ranking of the magnetic orders.", "The moments on neptunium are the spins alone, without the orbital moment, which opposes the spin and is usually as large or larger. The real moments on neptunium, and their order, may be quite different, or they may vanish.", "r²SCAN puts the filled 5f levels of neptunium too high and the empty ones too low, so the real gap may be much wider than r²SCAN's, as it was by 1.5 to 2 eV in our tests of three dioxides.", "The ground state leaves out spin–orbit coupling, which may narrow its gap."], "caution": "Some of these results are doubtful; see the notes after them.", "structure": {"cell": {"a": 7.249, "c": 6.972}, "sites": [["Fe", "1a", 0, 0, 0], ["Np", "1b", 0, 0, 0.5], ["I", "6k", 0.3249, 0, 0.2329]], "relaxed_in": "r²SCAN+U+rVV10 (U = 2.5 eV on Fe)", "starting_structure": "a calculated one from the Alexandria database"}, "values": {"magnetic_order": "ferrimagnetic", "kind_of_order_is_decided_in_this_method": true, "net_moment_μB_per_formula_unit": 3.0, "magnetisation_T": 0.11, "site_moments_μB": {"Fe": [3.64, -3.64], "Np": 3.16, "I": [-0.01, -0.07]}, "list_of_orders": [{"order": "the ground state's order (spins opposed in half of the Fe–Np pairs at 3.49 Å, none of the Np–Np pairs at 6.97 Å and 2/3 of the Fe–Fe pairs at 7.25 Å)", "energy_meV_per_magnetic_atom": -227}, {"order": "spins opposed in all of the Fe–Np pairs at 3.49 Å, none of the Np–Np pairs at 6.97 Å and 2/3 of the Fe–Fe pairs at 7.25 Å", "energy_meV_per_magnetic_atom": -181}, {"order": "Fe opposed to Np (spins opposed in all of the Fe–Np pairs at 3.49 Å, none of the Np–Np pairs at 6.97 Å and none of the Fe–Fe pairs at 7.25 Å)", "energy_meV_per_magnetic_atom": -179}, {"order": "parallel spins", "energy_meV_per_magnetic_atom": 0}]}, "ground_state": {"method": "r²SCAN+U+rVV10", "program": "dft", "energy_above_hull_meV_per_atom": 13}, "notes_on_the_results": {"notes": ["By their coarse meshes of k-points, the list's energies can be several meV off.", "Spins are opposed in half of the Fe–Np pairs at 3.49 Å.", "This is the lowest state found from 16 collinear starts. The list's distances and energies, per Fe or Np atom, are from rougher runs with fewer k-points, on the structure relaxed from parallel spins. With the full k-points, this state lies 4.9 meV per Fe or Np atom below parallel spins. Relaxing the crystal in its magnetic order failed or led to another order, so its structure is not its own minimum. The list leaves out further states, from −139 up. In the list, the state at 0 is a metal.", "The starting structure's symmetry leaves electrons in a partly filled degenerate level, which this order's lower symmetry splits. Parallel spins weren't found with the same distortion, so the small difference between the two may hold more than a coupling of the spins.", "The list's differences are far larger than the final runs', so its states probably have other fillings of the orbitals, and those differences aren't couplings of the spins.", "The electrons with a U may settle in several states, and this is the lowest that a search found in this cell.", "Its bands and formation energy have no values with spin–orbit coupling, since the further runs for that didn't find the crystal's gap again, even without the coupling.", "The sizes of their spin moments in μB with the coupling, and in brackets without it, are: Fe 3.64 (3.65), Np 3.00 (3.15), net 2.91 (3.00) per formula unit."]}}